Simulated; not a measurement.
{"formula": "Tl3PS4", "space_group": "Pnma", "property": "relaxed structure and ground state", "method": {"name": "PBE0", "program": "dft", "in_general": "The crystal is relaxed with density functional theory in a plane-wave PAW code, using PBE0, a hybrid functional with a quarter of exact exchange, with spin. DFT starts from a learned potential's guess (PET-MAD or PET-OMat) where that lies near the starting structure, and from the starting structure too where the guess goes far. A few collinear magnetic orders are tried wherever a moment survives, and the relaxation keeps the starting symmetry unless such an order lowers it. All this is at 0 K, for perfectly ordered crystals, without zero-point energy, spin–orbit coupling, a Hubbard U or long-range dispersion forces. Here r²SCAN relaxes each crystal first and searches its magnetic orders. PBE0 then relaxes it again on a coarser k-mesh, and its energy is corrected to the usual mesh by the change that r²SCAN shows between the two. In HSE06, where we tested it, that leaves an error of about 2 meV per atom in an insulator, and up to 20 in a metal. Where both functionals give a crystal no moments and a gap of over 0.15 eV, and r²SCAN shows that the coarser mesh displaces its structure, that is corrected in the same way.", "caveats": ["Here k is in the reciprocal axes of the conventional cell. PBE0 is meant for wide gaps. In our tests, those that it put under 5 eV were 0.5 eV too wide on average, though ZnO's and AgCl's were a little too narrow.", "Spin–orbit coupling, which is left out, may narrow this gap. In our tests on 202 insulators with thallium, pooled over methods from PBE and r²SCAN to hybrids and G₀W₀, it took 0.15 eV off the gap in the median, and up to 1.0."]}, "structure": {"cell": {"a": 9.029, "b": 11.122, "c": 9.196}, "sites": [["Tl", "4c", 0.0999, 0.25, 0.1123], ["Tl", "8d", 0.0645, 0.5556, 0.3021], ["P", "4c", 0.2213, 0.25, 0.5282], ["S", "4c", 0.0133, 0.25, 0.4421], ["S", "4c", 0.1985, 0.25, 0.7516], ["S", "8d", 0.1649, 0.5995, 0.968]], "relaxed_in": "PBE0", "starting_structure": "a measured one from the Crystallography Open Database", "before_relaxation": {"space_group": "Pnma", "cell": {"a": 8.733, "b": 10.849, "c": 8.959}, "sites": [["Tl", "4c", 0.1219, 0.25, 0.1115], ["Tl", "8d", 0.0551, 0.5488, 0.3029], ["P", "4c", 0.224, 0.25, 0.527], ["S", "4c", 0.011, 0.25, 0.438], ["S", "4c", 0.202, 0.25, 0.755], ["S", "8d", 0.16, 0.5964, 0.965]]}}, "values": {"volume_Å3_per_atom": 28.86, "density_g_per_cm3": 5.55, "formation_energy_eV_per_atom": -0.493, "band_gap_eV": 3.71, "least_direct_gap_eV": 3.76, "magnetic_order": "none"}, "measured": ["Measured at an unlisted temperature: a = 8.733 Å, b = 10.849 Å and c = 8.959 Å (Bulletin de la Societe Chimique de France, page 429, 1981; COD 1530880). The relaxed volume is 8.8% larger. In the measured cell, the relaxed fractional coordinates put every atom within 0.20 Å of its measured place."], "notes_on_the_results": {"notes": ["Relaxed Tl₃PS₄: space group Pnma, 32 atoms in the primitive cell, 28.86 Å³ per atom, 5.55 g/cm³", "Neighbours: Tl1 has 4 S (2 at 3.01, 1 at 3.13 and 1 at 3.43 Å) [TlS₄, with angles of 68, 88, 92 and 179°; 1 more S at 3.77 Å]. Tl2 has 7 S at 3.08 to 3.67 Å [1 more S at 4.21 Å]. P has 4 S (3 at 2.04 and 1 at 2.07 Å). S1 has 1 P at 2.04 Å and 6 Tl (3 at 3.13 to 3.27 and 3 at 3.66 to 3.77 Å). S2 has 1 P at 2.07 Å and 5 Tl (2 at 3.08, 2 at 3.25 and 1 at 3.43 Å). S3 has 1 P at 2.04 Å and 4 Tl at 3.01 to 3.67 Å. The shortest Tl–P distance is 3.65 Å and Tl–Tl 3.83 Å.", "Formation energy: −0.493 eV per atom, from hcp Tl (space group P6_3/mmc), black P (space group Cmce; measured enthalpies usually start from red P or else from white P, which lies higher) and orthorhombic S₈ (space group Fddd).", "Magnetism: no moments.", "r²SCAN had relaxed the crystal to 27.74 Å³ per atom.", "Band gap (PBE0): 3.71 eV, indirect, from Γ to the zone-boundary point k = (0.5, 0, 0). The least direct gap is 3.76 eV, at Γ. Spin–orbit coupling, which is left out, may narrow this gap. In our tests on 202 insulators with thallium, pooled over methods from PBE and r²SCAN to hybrids and G₀W₀, it took 0.15 eV off the gap in the median, and up to 1.0. On this structure r²SCAN's gap is 2.63 eV, from Γ to a point near k = (0, 0.22, 0), and its least direct gap is 2.65 eV. Here k is in the reciprocal axes of the conventional cell. PBE0 is meant for wide gaps. In our tests, those that it put under 5 eV were 0.5 eV too wide on average, though ZnO's and AgCl's were a little too narrow."]}, "run_times": {"this_calculation": ["The learned potential PET-MAD, first guess at the structure, which DFT may not use (32 atoms): 10 s on 4 vCPUs (Intel Xeon).", "r²SCAN single point, 2 runs (32 atoms): 17 s (54 k-points) and 19 s (3×3×3 k-mesh, spin-polarised) on 16 vCPUs (AMD EPYC).", "r²SCAN single point (32 atoms, 8 k-points): 14 s on 4 vCPUs (AMD EPYC).", "r²SCAN relaxation, 2 runs (32 atoms): 25 s (54 k-points, 2 steps) and 26 s (3×3×3 k-mesh, 7 steps) on 16 vCPUs (AMD EPYC).", "PBE0 relaxation (32 atoms, 8 k-points, 7 steps): 83 s on 32 vCPUs (AMD EPYC).", "r²SCAN single point with band energies, 3 runs (32 atoms, 18 k-points): from 10 s (bands at 15 k-points) to 22 s (bands at 48 k-points) on 16 vCPUs (AMD EPYC), summing to 52 s.", "PBE0 single point with band energies (32 atoms, 8 k-points, bands at 2 k-points): 29 s on 32 vCPUs (AMD EPYC).", "Together these used 98 vCPU-minutes."]}}